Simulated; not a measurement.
{"formula": "MgTiO3", "space_group": "R-3", "property": "an insulator's gap by GW with its levels iterated, and r²SCAN's screening held", "method": {"name": "evGW₀, starting from the crystal as relaxed in r²SCAN", "program": "VASP 6.6.1; our DFT code", "as_run": ["evGW₀, by VASP on top of our DFT code's G₀W₀, on the structure that r²SCAN relaxed in our DFT code, without spin–orbit coupling or phonons. The levels in G are iterated, while the orbitals and the screening stay r²SCAN's."], "by_quantity": ["band gap, least direct gap: evGW₀"], "in_general": "The quasiparticle levels are put back into the Green's function until they reproduce themselves, while the orbitals and the screening stay r²SCAN's. That suits s and p semiconductors, and fails where r²SCAN's bands are poor. Spin–orbit coupling and phonons are left out. On nine simple solids it missed measured gaps, with phonons' effect removed, by 0.1 eV on average and 0.4 at worst. Those tests extrapolated the basis, where this calculation takes our DFT code's correction for it, and their errors needn't hold where compact d or f levels form a band edge. Our DFT code calculates the first step and VASP the further cycles. Our own scripts extrapolate the first step in k-points, apply our DFT code's correction for the incomplete basis, add the cycles' change, and interpolate onto denser bands."}, "notes": ["evGW₀, by VASP on top of our DFT code's G₀W₀, on the structure that r²SCAN relaxed in our DFT code, without spin–orbit coupling or phonons. The levels in G are iterated, while the orbitals and the screening stay r²SCAN's."], "caution": "Some of these results are doubtful; see the notes after them.", "structure": {"cell": {"a": 5.054, "c": 13.879}, "sites": [["Mg", "6c", 0, 0, 0.1454], ["Ti", "6c", 0, 0, 0.356], ["O", "18f", 0.0177, 0.3717, 0.92]], "relaxed_in": "r²SCAN", "starting_structure": "a measured one from the Crystallography Open Database"}, "values": {"band_gap_by_evGW₀_in_eV": 6.26, "least_direct_gap_by_evGW₀_in_eV": 6.26}, "notes_on_the_results": {"notes": ["Band gap by evGW₀: 6.26 eV, direct, at a point near k = (0.45, −0.44, 0.26). Other k-points, in another valley or along a flat band, lie so near an edge in energy that whether the gap is direct is too close to tell. Here k is in the reciprocal axes of the conventional cell.", "Between the two edge states r²SCAN gives a gap of 4.10 eV, one step of GW from it gives 5.75 and evGW₀ gives 6.26.", "One step keeps only the share Z of the correction, 0.76 at the top and 0.75 at the bottom.", "Convergence: the first step is our DFT code's, extrapolated in its k-mesh, and with that program's own correction for its incomplete basis, which VASP's cycles lack. What the cycles add to it is VASP's, on 27 k-points with the screening cut off at 100 eV. The numerical error is about ±0.26 eV, its largest part from the first step. That error's share from the basis isn't measured for this crystal, but is taken as 40% of G₀W₀'s correction for it, and at least 0.25 eV, with more for the cycles.", "The compact d levels of Ti converge very slowly with the basis in GW, so where they form a band edge, the gap rests on our DFT code's correction for that basis, and may be off by a few tenths of an eV. But its accuracy isn't established for Ti, where the error may be larger."], "on_the_method": {"caveats": ["The compact d levels of Ti converge very slowly with the basis in GW, so where they form a band edge, the gap rests on our DFT code's correction for that basis, and may be off by a few tenths of an eV. But its accuracy isn't established for Ti, where the error may be larger.", "The numerical error is about ±0.26 eV, its largest part from the first step. That error's share from the basis isn't measured for this crystal, but is taken as 40% of G₀W₀'s correction for it, and at least 0.25 eV, with more for the cycles."], "uncertainty_of_the_calculation": {"band gap": "0.26 eV"}}}, "run_times": {"this_calculation": ["Our DFT code, G₀W₀@r²SCAN quasiparticle energies with their ground state, 2 runs (10 atoms, 272 bands, 100 eV screening cutoff): 74 s (3×3×3 k-mesh) and 5.7 min (4×4×4 k-mesh) on 4 vCPUs (Intel Xeon).", "Our DFT code, G₀W₀@r²SCAN quasiparticle energies without the basis correction, with their ground state (10 atoms, 4×4×4 k-mesh, 272 bands, 100 eV screening cutoff): 36 s on 4 vCPUs (Intel Xeon).", "Our DFT code, G₀W₀@r²SCAN quasiparticle energies with the basis correction, with their ground state (10 atoms, 4×4×4 k-mesh, 209 bands, 101 eV screening cutoff): 42 s on 4 vCPUs (Intel Xeon).", "Our DFT code, r²SCAN single point with band energies (10 atoms, 98 k-points, bands at 5 k-points): 3 s on 4 vCPUs (Intel Xeon)."]}}